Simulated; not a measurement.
{"formula": "RbNiCl3", "space_group": "P6_3/mmc", "property": "band gap", "method": {"name": "HSE06, without phonons or spin–orbit coupling", "program": "dft", "known_error": "In our tests on 44 magnetic insulators of 3d metals, HSE06 missed the measured gap, mostly an edge of absorption, by 0.7 eV on average, and was usually too wide."}, "notes": ["Whether the gap is direct is judged in the zone of the magnetic cell, which is twice as large as the crystal's primitive cell and folds its bands.", "Excitations within a partly filled d shell can absorb light far below this gap.", "The remaining notes are on the crystal's structure and ground state.", "r²SCAN+U can choose the wrong magnetic order, or give one to a crystal that really has none."], "values": {"band_gap_eV": 4.44, "gap_type": "indirect, but nearly direct", "least_direct_gap_eV": 4.45, "sizes_of_the_largest_moments_within_atomic_spheres_μB": {"Ni": 1.68}}, "measured": ["Measured: ordered moment 1.5 μB (hexagonal, for Ni, 4.2 K).", "Measured: ordered moment 1.3 μB (for Ni, neutron diffraction)."], "structure": {"cell": {"a": 6.997, "c": 5.928}, "sites": [["Rb", "2c", "1/3", "2/3", 0.25], ["Ni", "2a", 0, 0, 0], ["Cl", "6h", 0.8425, 0.685, 0.25]], "relaxed_in": "r²SCAN+U (U = 2.4 eV on Ni)", "starting_structure": "a measured one from the Crystallography Open Database"}, "ground_state": {"method": "r²SCAN+U", "program": "dft", "energy_above_hull_meV_per_atom": 0, "band_gap_eV": 3.38, "magnetic_order": "antiferromagnetic"}, "run_times": {"this_property": ["HSE06 single point with band energies (20 atoms, 18 k-points, bands at 9 k-points, spin-polarised): 87 s on 16 vCPUs (AMD EPYC)."]}}